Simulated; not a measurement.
{"material": "I4₁md NbP(001) on I4/mcm Fe₂B(101)", "family": "joints between two conductors", "design": {"substrate": "Fe2B", "film": "NbP", "fit": 1}, "method": "One abrupt interface between two stoichiometric slabs in vacuum, at 0 K, with the film strained to the substrate. Indices are on the axes of each space group's standard setting. Each crystal was relaxed beforehand in r²SCAN+rVV10 in VASP. The learned potential PET-MAD ranked its faces and endings, and with D3 chose the arrangement, and but for magnetic metals and some other magnets set the film's thinning and inner displacements and each slab's far face, which DFT holds as they are. On earlier builds of our DFT code (PAW, 480 eV, dipole correction), r²SCAN+rVV10 first relaxed up to 6 Å on each side of the interface, and the same atoms of each slab alone, for up to three pairs of endings. The reported pair is the one that then had the highest work of separation less the cost of its two cuts, which is the potential's less what the bare slabs gain in DFT. The (001) of NbP is cut with its metal outermost. Wherever its bare slab's outer plane isn't yet wholly of P, the method starts that slab again with its outer bilayer slid and turned over, so that each Nb lies over an atom of P in the next bilayer, and each P over one of Nb. The film is then joined to the substrate again. PET-MAD, with D3, tries 48 placings of the two relaxed slabs as rigid bodies, and r²SCAN+rVV10 relaxes the best. That cell ends 0.75 J/m² above the first, so the first is reported. In the reported joined cell, NbP's outer plane is still wholly of Nb. The other bare slab is the search's own, and may not be its lowest.", "check_against_measurements": {"summary": "The works were compared with published values for 30 pairs. The 6 pairs of solid elements, whose values rest on estimated surface energies, were 0.27 J/m² off (root mean square), but the 24 of a metal on a carbide, nitride or boride, mostly measured as liquid drops and then raised by 28% (the median by which the solid metals' calculated surface energies exceed their liquids' measured surface tensions), were 1.3 J/m² too high on average, and their differences hardly beat predicting none (1.15 against 1.26 J/m²). The work functions of 41 faces, nearly all of elements, were 0.31 eV off, and 0.11 eV too low on average. Works between other compounds, and the distance, are unchecked. About a fifth of the library was added after this comparison: most of its magnets, ordered alloys and semimetals, every crystal of over 24 atoms, and those with Pr, Nd or a noble gas.", "properties": {"work of separation": {"bar": "missed, with an error in a change of 1.18 J/m², against a bar of 0.45 and 1.44 for predicting no change", "least_change_taken_as_resolved": "1.45 J/m²"}, "contact potential": {"bar": "missed, with an error in a change of 0.41 eV, against a bar of 0.30 and 0.82 for predicting no change", "least_change_taken_as_resolved": "0.45 eV"}}}, "warnings": ["Nothing tests how far the two crystals would react in time, or whether this interface could be grown. Other faces, endings or oxygen contents can give very different values."], "caution": "Some of these results are doubtful; see the notes after them.", "substrate": {"formula": "Fe2B", "space_group": "I4/mcm", "lattice_lengths_A": [5.081, 5.081, 4.226], "face": "(101)", "cells_in_the_ending": 1, "outer_planes_before_relaxing": "FeB, Fe at 0.5 Å, FeB at 1.8 Å, Fe at 2.2 Å", "on_the_relaxed_bare_face": "each element's outermost atom lies at a depth of 0.0 Å for Fe and 0.4 Å for B", "bare_work_function_eV": 4.23}, "film": {"formula": "NbP", "space_group": "I4_1md", "lattice_lengths_A": [3.334, 3.334, 11.399], "face": "(001)", "cells_in_the_ending": 1, "outer_planes_before_relaxing": "Nb, P at 0.9 Å, Nb at 2.8 Å", "on_the_relaxed_bare_face": "each element's outermost atom lies at a depth of 0.0 Å for P and 0.9 Å for Nb", "note": "The lattice lengths are the unstrained crystal's, and the bare levels the strained film's.", "bare_work_function_eV": 4.59}, "fit": "6 cells of NbP(001) on 4 of Fe₂B(101), with [010] along [10-1], in 67.2 Å² and 144 atoms; the film is strained by +1.6% and −0.9% in the plane and −0.2% along its normal", "values": {"work_of_separation_J_per_m2": 3.31, "shortest_distance_across_A": 2.24, "contact_potential_eV": 0.36}, "standard_errors": {}, "definitions": {"work_of_separation_J_per_m2": "The energy to part the interface into two relaxed slabs, with the film still strained.", "shortest_distance_across_A": "The shortest distance between an atom of the substrate and one of the film.", "contact_potential_eV": "The film's work function less the substrate's, on the bare faces that join."}, "search": ["the learned potential PET-MAD, with D3's dispersion, relaxed 32 placings, and has a work of separation of 5.53 J/m² for this one, against its own bare slabs", "Fe₂B ends, before relaxing and in one cell of its face, in FeB, Fe at 0.5 Å, FeB at 1.8 Å, Fe at 2.2 Å", "NbP ends, before relaxing and in one cell of its face, in Nb, P at 0.9 Å, Nb at 2.8 Å", "the potential has no spin, and was given Cr in place of Fe", "in the search, ferromagnetic Fe₂B kept its bulk's structure throughout"], "other_endings": [], "bonding": "shortest distance across 2.24 Å (Nb–B, the film's atom first); contacts within 1.17 times their covalent radii and 0.7 Å of both atoms' shortest: Nb–B 7.4 per nm² at 2.24–2.62 Å, Nb–Fe 25.3 per nm² at 2.47–3.24 Å, P–Fe 4.5 per nm² at 2.56–2.65 Å", "structure": {"cell_A": [[5.239, 4.028, 0.0], [-6.194, 8.056, 0.0], [0.0, 0.0, 38.4]], "symbols": "Fe B Fe Fe B Fe Fe B Fe Fe B Fe Fe B Fe Fe B Fe Fe B Fe Fe B Fe Fe B Fe Fe B Fe Fe B Fe Fe B Fe Fe B Fe Fe B Fe Fe B Fe Fe B Fe Fe B Fe Fe B Fe Fe B Fe Fe B Fe Fe B Fe Fe B Fe Fe B Fe Fe B Fe Fe B Fe Fe B Fe Fe B Fe Fe B Fe P Nb P Nb P Nb P Nb P Nb P Nb P Nb P Nb P Nb P Nb P Nb P Nb P Nb P Nb P Nb P Nb P Nb P Nb P Nb P Nb P Nb P Nb P Nb P Nb P Nb P Nb P Nb P Nb P Nb P Nb", "substrate_atoms": 84, "positions_from_the_learned_potential_A": [[-1.35, 7.5, 7.11], [-1.37, 5.35, 7.38], [0.71, 5.88, 7.65], [0.71, 8.03, 8.74], [-2.44, 4.53, 9.01], [-1.4, 6.41, 9.27], [0.67, 5.86, 10.36], [1.72, 7.73, 10.63], [-1.43, 4.24, 10.9], [-1.43, 6.38, 11.98], [0.65, 6.91, 12.25], [0.63, 4.76, 12.52], [-1.47, 4.21, 13.61], [-0.42, 6.09, 13.88], [1.66, 6.62, 14.15], [0.59, 4.73, 15.23], [-1.49, 5.26, 15.5], [-0.44, 7.14, 15.77], [1.63, 6.59, 16.86], [-2.56, 4.44, 17.13], [-0.48, 4.97, 17.4], [-5.52, 7.5, 7.11], [-0.3, 9.38, 7.38], [-3.46, 5.88, 7.65], [-3.46, 8.03, 8.74], [-1.37, 8.56, 9.01], [-0.32, 10.43, 9.27], [-3.49, 5.86, 10.36], [-2.44, 7.73, 10.63], [-0.36, 8.27, 10.9], [-0.36, 10.41, 11.98], [-3.52, 6.91, 12.25], [-3.54, 4.76, 12.52], [-0.4, 8.24, 13.61], [-4.59, 6.09, 13.88], [-2.5, 6.62, 14.15], [-3.57, 4.73, 15.23], [-0.42, 9.29, 15.5], [-4.61, 7.14, 15.77], [-2.54, 6.59, 16.86], [-1.49, 8.47, 17.13], [0.59, 9.0, 17.4], [1.74, 3.48, 7.11], [1.72, 1.32, 7.38], [-2.39, 9.91, 7.65], [3.81, 4.0, 8.74], [0.65, 0.5, 9.01], [1.7, 2.38, 9.27], [-2.42, 9.88, 10.36], [4.82, 3.71, 10.63], [-4.53, 8.27, 10.9], [1.66, 2.35, 11.98], [3.75, 2.88, 12.25], [-2.47, 8.79, 12.52], [-4.57, 8.24, 13.61], [2.68, 2.06, 13.88], [-1.43, 10.65, 14.15], [-2.5, 8.76, 15.23], [1.61, 1.24, 15.5], [2.66, 3.11, 15.77], [-1.47, 10.62, 16.86], [0.54, 0.41, 17.13], [-3.57, 9.0, 17.4], [-2.42, 3.48, 7.11], [2.79, 5.35, 7.38], [-0.36, 1.86, 7.65], [-0.36, 4.0, 8.74], [1.72, 4.53, 9.01], [2.77, 6.41, 9.27], [-0.4, 1.83, 10.36], [0.65, 3.71, 10.63], [2.74, 4.24, 10.9], [2.74, 6.38, 11.98], [-0.42, 2.88, 12.25], [-0.44, 0.73, 12.52], [2.7, 4.21, 13.61], [-1.49, 2.06, 13.88], [0.59, 2.59, 14.15], [-0.48, 0.7, 15.23], [2.68, 5.26, 15.5], [-1.51, 3.11, 15.77], [0.56, 2.56, 16.86], [1.61, 4.44, 17.13], [3.69, 4.97, 17.4], [-2.09, 6.82, 31.29], [0.26, 6.49, 30.41], [-3.4, 5.82, 28.48], [-1.05, 5.48, 27.52], [-4.43, 7.16, 25.63], [-2.09, 6.82, 24.69], [-3.13, 8.17, 22.83], [-0.78, 7.84, 21.93], [-2.16, 6.85, 20.06], [0.12, 6.64, 19.11], [-0.02, 4.13, 31.29], [2.32, 3.8, 30.41], [-1.33, 3.13, 28.48], [1.01, 2.8, 27.52], [-2.37, 4.47, 25.63], [-0.03, 4.14, 24.69], [-1.05, 5.47, 22.79], [1.29, 5.15, 21.81], [-0.05, 4.23, 19.91], [2.27, 3.62, 19.06], [-4.15, 9.51, 31.29], [-1.81, 9.17, 30.41], [-5.46, 8.5, 28.48], [-3.12, 8.17, 27.52], [-0.3, 1.79, 25.63], [-4.16, 9.51, 24.69], [0.99, 2.8, 22.77], [-2.84, 10.51, 21.88], [-4.08, 9.39, 20.01], [-1.77, 9.16, 19.24], [0.53, 8.83, 31.29], [-2.36, 4.47, 30.41], [-0.78, 7.83, 28.48], [1.57, 7.49, 27.52], [-1.81, 9.17, 25.63], [0.53, 8.84, 24.69], [-0.52, 10.18, 22.82], [-3.43, 5.82, 21.92], [0.52, 8.9, 20.01], [-2.44, 4.53, 19.25], [2.6, 6.15, 31.29], [-0.3, 1.79, 30.41], [1.29, 5.14, 28.48], [3.63, 4.81, 27.52], [0.25, 6.49, 25.63], [2.59, 6.15, 24.69], [1.57, 7.48, 22.79], [-1.35, 3.13, 21.82], [2.6, 6.1, 19.8], [-0.12, 1.81, 19.18], [-1.53, 11.52, 31.29], [-4.43, 7.16, 30.41], [-2.84, 10.52, 28.48], [-0.5, 10.18, 27.52], [2.32, 3.8, 25.63], [-1.54, 11.52, 24.69], [3.62, 4.82, 22.78], [-5.46, 8.48, 21.89], [-1.55, 11.53, 19.95], [-4.48, 7.15, 18.99]], "relaxed_positions_A": [[-1.35, 7.5, 7.11], [-1.37, 5.35, 7.38], [0.71, 5.88, 7.65], [0.71, 8.03, 8.74], [-2.44, 4.53, 9.01], [-1.4, 6.41, 9.27], [0.67, 5.86, 10.36], [1.72, 7.73, 10.63], [-1.43, 4.24, 10.9], [-1.43, 6.38, 11.98], [0.65, 6.91, 12.25], [0.64, 4.76, 12.5], [-1.46, 4.25, 13.61], [-0.37, 6.15, 13.82], [1.68, 6.65, 14.15], [0.54, 4.77, 15.16], [-1.54, 5.25, 15.6], [-0.41, 7.09, 15.85], [1.69, 6.57, 16.96], [-2.52, 4.48, 16.94], [-0.42, 4.71, 17.39], [-5.52, 7.5, 7.11], [-0.3, 9.38, 7.38], [-3.46, 5.88, 7.65], [-3.46, 8.03, 8.74], [-1.37, 8.56, 9.01], [-0.32, 10.43, 9.27], [-3.49, 5.86, 10.36], [-2.44, 7.73, 10.63], [-0.36, 8.27, 10.9], [-0.36, 10.41, 11.98], [-3.52, 6.91, 12.25], [-3.54, 4.76, 12.52], [-0.39, 8.27, 13.65], [-4.54, 6.13, 13.85], [-2.47, 6.62, 14.19], [-3.62, 4.76, 15.23], [-0.46, 9.28, 15.62], [-4.55, 7.1, 15.88], [-2.44, 6.64, 17.16], [-1.46, 8.56, 17.0], [0.61, 8.93, 17.49], [1.74, 3.48, 7.11], [1.72, 1.32, 7.38], [-2.39, 9.91, 7.65], [3.81, 4.0, 8.74], [0.65, 0.5, 9.01], [1.7, 2.38, 9.27], [-2.42, 9.88, 10.36], [4.82, 3.71, 10.63], [-4.53, 8.27, 10.9], [1.66, 2.35, 11.98], [3.75, 2.88, 12.25], [-2.45, 8.77, 12.52], [-4.55, 8.25, 13.64], [2.72, 2.08, 13.82], [-1.39, 10.62, 14.17], [-2.54, 8.76, 15.23], [1.57, 1.2, 15.54], [2.73, 3.07, 15.74], [-1.46, 10.71, 16.98], [0.55, 0.49, 17.09], [-3.61, 9.15, 17.41], [-2.42, 3.48, 7.11], [2.79, 5.35, 7.38], [-0.36, 1.86, 7.65], [-0.36, 4.0, 8.74], [1.72, 4.53, 9.01], [2.77, 6.41, 9.27], [-0.4, 1.83, 10.36], [0.65, 3.71, 10.63], [2.74, 4.24, 10.9], [2.74, 6.38, 11.98], [-0.42, 2.88, 12.25], [-0.42, 0.72, 12.51], [2.71, 4.22, 13.58], [-1.46, 2.08, 13.82], [0.63, 2.61, 14.14], [-0.46, 0.7, 15.14], [2.62, 5.25, 15.42], [-1.51, 3.07, 15.72], [0.59, 2.6, 16.76], [1.66, 4.46, 16.86], [3.71, 5.01, 17.14], [-2.11, 6.8, 31.36], [0.23, 6.47, 30.48], [-3.42, 5.8, 28.55], [-1.08, 5.46, 27.59], [-4.45, 7.14, 25.69], [-2.11, 6.81, 24.76], [-3.15, 8.16, 22.87], [-0.81, 7.81, 21.96], [-2.18, 6.8, 20.02], [0.14, 6.58, 19.11], [-0.05, 4.12, 31.36], [2.3, 3.78, 30.48], [-1.36, 3.11, 28.55], [0.99, 2.78, 27.59], [-2.39, 4.46, 25.69], [-0.05, 4.12, 24.76], [-1.08, 5.46, 22.86], [1.26, 5.14, 21.89], [-0.04, 4.15, 19.94], [2.29, 3.74, 18.96], [-4.18, 9.49, 31.36], [-1.83, 9.15, 30.48], [-5.48, 8.49, 28.55], [-3.14, 8.15, 27.59], [-0.33, 1.77, 25.69], [-4.18, 9.49, 24.76], [0.98, 2.78, 22.85], [-2.87, 10.5, 21.92], [-4.14, 9.48, 19.99], [-1.78, 9.11, 19.2], [0.51, 8.82, 31.36], [-2.39, 4.46, 30.48], [-0.8, 7.81, 28.55], [1.54, 7.48, 27.59], [-1.84, 9.16, 25.69], [0.5, 8.82, 24.76], [-0.53, 10.17, 22.87], [-3.43, 5.81, 21.94], [0.52, 8.87, 20.04], [-2.42, 4.44, 19.18], [2.57, 6.13, 31.36], [-0.32, 1.77, 30.48], [1.26, 5.13, 28.55], [3.61, 4.79, 27.59], [0.23, 6.47, 25.69], [2.57, 6.14, 24.76], [1.54, 7.48, 22.86], [-1.35, 3.11, 21.9], [2.56, 6.1, 19.95], [-0.24, 1.76, 19.09], [-1.56, 11.5, 31.36], [-4.45, 7.14, 30.48], [-2.86, 10.5, 28.55], [-0.52, 10.16, 27.59], [2.29, 3.79, 25.69], [-1.56, 11.51, 24.76], [3.6, 4.8, 22.86], [-5.49, 8.49, 21.92], [-1.58, 11.5, 20.0], [-4.52, 7.17, 19.02]], "largest_force_eV_per_A": 0.059}, "notes_on_the_results": {"warnings": ["Alone, the slab of NbP has rearranged, moving an atom of Nb by 2.0 Å. Its bare levels are that slab's, and the work is measured against it.", "The new slab is one more start, and not a search of the face's reconstructions, and the second joined cell is one more placing. A lower joined cell would have a higher work, and could have another line-up and dipole. The comparison with measurements had each search's own bare slabs and joined cell, so it doesn't test a work that is found this way."]}, "run_times": ["structure search with the learned potential PET-MAD and D3 (144 atoms): 261 s on 16 vCPUs (AMD EPYC).", "r²SCAN+rVV10 relaxation of a slab in our DFT code, 3 runs (60 to 144 atoms): 125 to 1,306 s each on 16 vCPUs (AMD EPYC, Intel Xeon).", "r²SCAN+rVV10 single point of a slab in our DFT code (144 atoms): 581 s on 60 vCPUs (AMD EPYC).", "r²SCAN+rVV10 single point of a slab in our DFT code, 2 runs (60 to 84 atoms): 63 to 279 s each on 16 vCPUs (AMD EPYC, Intel Xeon).", "r²SCAN+rVV10 single point of a slab, with spin, in our DFT code, 2 runs (144 atoms): 437 to 440 s each on 32 vCPUs (AMD EPYC).", "r²SCAN+rVV10 single point of a slab, with spin, in our DFT code (84 atoms): 143 s on 16 vCPUs (AMD EPYC).", "r²SCAN+rVV10 single point of a slab in our DFT code, 2 runs (60 atoms): 24 to 104 s each on 16 vCPUs (AMD EPYC, Intel Xeon).", "r²SCAN+rVV10 relaxation of a slab in our DFT code (60 atoms): 65 s on 16 vCPUs (AMD EPYC).", "search of a film's placings with the learned potential PET-MAD and D3 (144 atoms): 87 s on 16 vCPUs (Intel Xeon).", "r²SCAN+rVV10 relaxation of a slab in our DFT code (144 atoms): 953 s on 32 vCPUs (AMD EPYC)."]}